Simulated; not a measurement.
{"formula": "Cu2SnTe3", "space_group": "Cc", "property": "Bader charges", "method": {"name": "r²SCAN+rVV10, with Bader's analysis of the density", "program": "our DFT code", "known_error": "In our tests on over 100 crystals, our DFT code's and VASP's mean charges of an element differed by 0.01 e in the median, and by about 0.3 e at most, in perchlorates, where our DFT code's match a calculation with all the electrons."}, "notes": ["A Bader charge is not an oxidation state: in a salt it's usually smaller, and in an alloy it also counts how the atoms share the space.", "Our own script averages the atoms' charges, and gives any maximum of the density on a bond between two like atoms of a non-metal or metalloid to those atoms.", "Electrons between the atoms, as in an electride, count as an atom's unless the density has a maximum there.", "The values leave out spin–orbit coupling.", "The remaining notes are on the crystal's structure and ground state.", "r²SCAN+rVV10 puts Cu's and Ag's filled d levels too high, so such a compound's gap is typically 0.6 to 1.1 eV too narrow, and can close."], "structure": {"cell": {"a": 7.46, "b": 12.897, "c": 7.471, "beta": 109.52}, "sites": [["Cu", "4a", 0, 0.0826, 0], ["Cu", "4a", 0.0153, 0.2475, 0.5025], ["Sn", "4a", 0.0205, 0.4102, 0.0179], ["Te", "4a", 0.3659, 0.0961, 0.1131], ["Te", "4a", 0.3764, 0.2636, 0.6412], ["Te", "4a", 0.415, 0.4162, 0.1385]], "relaxed_in": "r²SCAN+rVV10", "starting_structure": "a calculated one from the Materials Project"}, "values": {"mean_charges_e": {"Cu": 0.2, "Sn": 0.73, "Te": -0.38}, "mean_basin_volumes_Å3": {"Cu": 16.9, "Sn": 26.6, "Te": 36.3}}, "ground_state": {"method": "r²SCAN+rVV10", "program": "our DFT code", "energy_above_hull_meV_per_atom": 19, "magnetic_order": "none"}, "run_times": {"this_property": ["Our DFT code, r²SCAN+rVV10 single point with Bader charges (12 atoms, 256 k-points): 39 s on 16 vCPUs (AMD EPYC)."]}}